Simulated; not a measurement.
{"series": "A free film of a compound in the phase monoclinic (P2₁/c) with (111) faces, 5 layers of cations thick, at its crystal's own lattice, with 2 × (H2O taken up) on each face of the cell", "what_changes": "the compound", "about": "These values are gathered from the members' own records, and the series may have further members that aren't given here. A pair of members is compared in the methods that have both. The methods disagree on it if two put it in opposite orders, each by more than any stated margin, and it's otherwise too close to tell if one is within that margin. Signs are counted likewise. A percentage is null where the mean size is within the margin. Agreement between methods doesn't show that they're right.", "quantities": [{"quantity": "the mean surface energy of its two faces, against free H2O at 0 K, in J/m²", "methods_and_checks": ["Single points, in VASP unless another code is named, on r²SCAN+rVV10 structures that the learned potential PET-MAD searched, at 0 K with static nuclei. One-shot HSE06 is HSE06's energy and levels on r²SCAN+rVV10's orbitals, without self-consistency. r²SCAN+rVV10's adsorption energies of water, with no vibrations, against 10 heats measured on oxides' powders: 39% off on average (our mark is 25%), and 10 are too large in size; the changes between them are 59% off (mark 50%), and 26 of 33 go the right way. This missed our marks. r²SCAN+rVV10's adsorption energies of water and ammonia, with no vibrations, against 6 from thermal desorption off single faces of TiO2 and MgO: 24% off on average (our mark is 25%), and 5 are too large in size; the changes between them are 40% off (mark 50%), and 6 of 6 go the right way. This met our marks. r²SCAN+rVV10's surface energies with water, against 7 measured on powders: 62% off on average (our mark is 25%), and 0 are too large in size; the changes between them are 92% off (mark 50%), and 13 of 17 go the right way. This missed our marks. A search with twice the effort, from another seed, found a lower form, by over 0.02 J/m², in 3 of 34 films with an ending or moved ions that keep their phase. The largest gain was 0.09 J/m², or 8% of their mean surface energy. The records give the forms so found, but a film with no such start may have missed as much."], "members": [{"member": "HfO2", "r²SCAN+rVV10": 0.517, "r²SCAN": 0.376, "PBEsol": 0.296, "LDA": 0.252, "one-shot HSE06": 0.372}, {"member": "ZrO2", "r²SCAN+rVV10": 0.471, "r²SCAN": 0.343, "PBEsol": 0.282, "LDA": 0.239, "one-shot HSE06": 0.355}, {"member": "Hf0.5Zr0.5O2", "r²SCAN+rVV10": 0.493, "r²SCAN": 0.36, "PBEsol": 0.289, "LDA": 0.244, "one-shot HSE06": 0.363}], "agreement": {"margin": 0.02, "all methods": {"on_each_member's_sign": {"agree": 3, "disagree": 0}, "on_each_pair's_order": {"agree": 0, "disagree": 0, "too_close_to_tell": 3}}, "r²SCAN against r²SCAN+rVV10": {"on_each_member's_sign": {"agree": 3, "disagree": 0}, "on_each_pair's_order": {"agree": 1, "disagree": 0, "too_close_to_tell": 2}, "mean_difference": -0.134, "mean_absolute_difference_as_percent_of_the_mean_size": 27.1, "mean_absolute_difference_in_changes_between_members_as_percent_of_their_mean_size": 28.3}, "PBEsol against r²SCAN+rVV10": {"on_each_member's_sign": {"agree": 3, "disagree": 0}, "on_each_pair's_order": {"agree": 0, "disagree": 0, "too_close_to_tell": 3}, "mean_difference": -0.205, "mean_absolute_difference_as_percent_of_the_mean_size": 41.5, "mean_absolute_difference_in_changes_between_members_as_percent_of_their_mean_size": 69.6}, "LDA against r²SCAN+rVV10": {"on_each_member's_sign": {"agree": 3, "disagree": 0}, "on_each_pair's_order": {"agree": 0, "disagree": 0, "too_close_to_tell": 3}, "mean_difference": -0.249, "mean_absolute_difference_as_percent_of_the_mean_size": 50.4, "mean_absolute_difference_in_changes_between_members_as_percent_of_their_mean_size": 71.7}, "one-shot HSE06 against r²SCAN+rVV10": {"on_each_member's_sign": {"agree": 3, "disagree": 0}, "on_each_pair's_order": {"agree": 0, "disagree": 0, "too_close_to_tell": 3}, "mean_difference": -0.13, "mean_absolute_difference_as_percent_of_the_mean_size": 26.4, "mean_absolute_difference_in_changes_between_members_as_percent_of_their_mean_size": 63.0}}}, {"quantity": "the film's energy over the compound's usual crystal, against free H2O at 0 K, in meV per cation", "methods_and_checks": ["Single points, in VASP unless another code is named, on r²SCAN+rVV10 structures that the learned potential PET-MAD searched, at 0 K with static nuclei. One-shot HSE06 is HSE06's energy and levels on r²SCAN+rVV10's orbitals, without self-consistency. r²SCAN+rVV10's adsorption energies of water, with no vibrations, against 10 heats measured on oxides' powders: 39% off on average (our mark is 25%), and 10 are too large in size; the changes between them are 59% off (mark 50%), and 26 of 33 go the right way. This missed our marks. r²SCAN+rVV10's adsorption energies of water and ammonia, with no vibrations, against 6 from thermal desorption off single faces of TiO2 and MgO: 24% off on average (our mark is 25%), and 5 are too large in size; the changes between them are 40% off (mark 50%), and 6 of 6 go the right way. This met our marks. r²SCAN+rVV10's surface energies with water, against 7 measured on powders: 62% off on average (our mark is 25%), and 0 are too large in size; the changes between them are 92% off (mark 50%), and 13 of 17 go the right way. This missed our marks. A search with twice the effort, from another seed, found a lower form, by over 0.02 J/m², in 3 of 34 films with an ending or moved ions that keep their phase. The largest gain was 0.09 J/m², or 8% of their mean surface energy. The records give the forms so found, but a film with no such start may have missed as much."], "members": [{"member": "HfO2", "r²SCAN+rVV10": 156.8, "r²SCAN": 114.2, "PBEsol": 89.9, "LDA": 76.4, "one-shot HSE06": 112.9}, {"member": "ZrO2", "r²SCAN+rVV10": 145.3, "r²SCAN": 105.9, "PBEsol": 87.1, "LDA": 73.6, "one-shot HSE06": 109.4}, {"member": "Hf0.5Zr0.5O2", "r²SCAN+rVV10": 150.8, "r²SCAN": 109.9, "PBEsol": 88.4, "LDA": 74.7, "one-shot HSE06": 111.1}], "agreement": {"margin": 3.0, "all methods": {"on_each_member's_sign": {"agree": 3, "disagree": 0}, "on_each_pair's_order": {"agree": 0, "disagree": 0, "too_close_to_tell": 3}}, "r²SCAN against r²SCAN+rVV10": {"on_each_member's_sign": {"agree": 3, "disagree": 0}, "on_each_pair's_order": {"agree": 3, "disagree": 0}, "mean_difference": -41.0, "mean_absolute_difference_as_percent_of_the_mean_size": 27.1, "mean_absolute_difference_in_changes_between_members_as_percent_of_their_mean_size": 27.8}, "PBEsol against r²SCAN+rVV10": {"on_each_member's_sign": {"agree": 3, "disagree": 0}, "on_each_pair's_order": {"agree": 0, "disagree": 0, "too_close_to_tell": 3}, "mean_difference": -62.5, "mean_absolute_difference_as_percent_of_the_mean_size": 41.4, "mean_absolute_difference_in_changes_between_members_as_percent_of_their_mean_size": 75.7}, "LDA against r²SCAN+rVV10": {"on_each_member's_sign": {"agree": 3, "disagree": 0}, "on_each_pair's_order": {"agree": 0, "disagree": 0, "too_close_to_tell": 3}, "mean_difference": -76.1, "mean_absolute_difference_as_percent_of_the_mean_size": 50.4, "mean_absolute_difference_in_changes_between_members_as_percent_of_their_mean_size": 75.7}, "one-shot HSE06 against r²SCAN+rVV10": {"on_each_member's_sign": {"agree": 3, "disagree": 0}, "on_each_pair's_order": {"agree": 1, "disagree": 0, "too_close_to_tell": 2}, "mean_difference": -39.8, "mean_absolute_difference_as_percent_of_the_mean_size": 26.4, "mean_absolute_difference_in_changes_between_members_as_percent_of_their_mean_size": 69.6}}}, {"quantity": "the film's gap, in eV", "methods_and_checks": ["Single points, in VASP unless another code is named, on r²SCAN+rVV10 structures that the learned potential PET-MAD searched, at 0 K with static nuclei. One-shot HSE06 is HSE06's energy and levels on r²SCAN+rVV10's orbitals, without self-consistency. The crystals' ionisation energies in HSE06, one-shot or self-consistent, against 9 from photoemission on oxides and GaN: 7% off on average (our mark is 10%), and 3 are too large in size; the changes between them are 71% off (mark 50%), and 24 of 27 go the right way. This missed our marks. A search with twice the effort, from another seed, found a lower form, by over 0.02 J/m², in 3 of 34 films with an ending or moved ions that keep their phase. The largest gain was 0.09 J/m², or 8% of their mean surface energy. The records give the forms so found, but a film with no such start may have missed as much. With hydrogen on the faces, the levels depend on which of several nearly tied arrangements is lowest. In 33 of our first 94 watered films with several forms, those within 0.1 eV of each other differed by over 0.5 eV in the vacuum's step, and by up to 1.9 eV, or 30% of an ionisation energy. One-shot gaps are wider than self-consistent ones by 10% in TiO2, 32% in CeO2, and within 5% of them in our other compounds that had both."], "members": [{"member": "HfO2", "r²SCAN+rVV10": 4.7, "one-shot HSE06": 5.9}, {"member": "ZrO2", "r²SCAN+rVV10": 4.29, "one-shot HSE06": 5.46}, {"member": "Hf0.5Zr0.5O2", "r²SCAN+rVV10": 4.39, "one-shot HSE06": 5.58}], "agreement": {"margin": 0.05, "one-shot HSE06 against r²SCAN+rVV10": {"on_each_member's_sign": {"agree": 3, "disagree": 0}, "on_each_pair's_order": {"agree": 3, "disagree": 0}, "mean_difference": 1.19, "mean_absolute_difference_as_percent_of_the_mean_size": 26.6, "mean_absolute_difference_in_changes_between_members_as_percent_of_their_mean_size": 7.3}}}, {"quantity": "the crystal's ionisation energy through the film's faces, as their mean, in eV", "methods_and_checks": ["Single points, in VASP unless another code is named, on r²SCAN+rVV10 structures that the learned potential PET-MAD searched, at 0 K with static nuclei. One-shot HSE06 is HSE06's energy and levels on r²SCAN+rVV10's orbitals, without self-consistency. The crystals' ionisation energies in HSE06, one-shot or self-consistent, against 9 from photoemission on oxides and GaN: 7% off on average (our mark is 10%), and 3 are too large in size; the changes between them are 71% off (mark 50%), and 24 of 27 go the right way. This missed our marks. A search with twice the effort, from another seed, found a lower form, by over 0.02 J/m², in 3 of 34 films with an ending or moved ions that keep their phase. The largest gain was 0.09 J/m², or 8% of their mean surface energy. The records give the forms so found, but a film with no such start may have missed as much. With hydrogen on the faces, the levels depend on which of several nearly tied arrangements is lowest. In 33 of our first 94 watered films with several forms, those within 0.1 eV of each other differed by over 0.5 eV in the vacuum's step, and by up to 1.9 eV, or 30% of an ionisation energy. One-shot gaps are wider than self-consistent ones by 10% in TiO2, 32% in CeO2, and within 5% of them in our other compounds that had both."], "members": [{"member": "HfO2", "r²SCAN+rVV10": 6.87, "one-shot HSE06": 7.6}, {"member": "ZrO2", "r²SCAN+rVV10": 6.86, "one-shot HSE06": 7.59}, {"member": "Hf0.5Zr0.5O2", "r²SCAN+rVV10": 6.86, "one-shot HSE06": 7.59}], "agreement": {"margin": 0.05, "one-shot HSE06 against r²SCAN+rVV10": {"on_each_member's_sign": {"agree": 3, "disagree": 0}, "on_each_pair's_order": {"agree": 0, "disagree": 0, "too_close_to_tell": 3}, "mean_difference": 0.73, "mean_absolute_difference_as_percent_of_the_mean_size": 10.6, "mean_absolute_difference_in_changes_between_members_as_percent_of_their_mean_size": null}}}, {"quantity": "the energy of the change from the bare film, against free H2O at 0 K, in eV for each (H2O taken up)", "methods_and_checks": ["Single points, in VASP unless another code is named, on r²SCAN+rVV10 structures that the learned potential PET-MAD searched, at 0 K with static nuclei. One-shot HSE06 is HSE06's energy and levels on r²SCAN+rVV10's orbitals, without self-consistency. r²SCAN+rVV10's adsorption energies of water, with no vibrations, against 10 heats measured on oxides' powders: 39% off on average (our mark is 25%), and 10 are too large in size; the changes between them are 59% off (mark 50%), and 26 of 33 go the right way. This missed our marks. r²SCAN+rVV10's adsorption energies of water and ammonia, with no vibrations, against 6 from thermal desorption off single faces of TiO2 and MgO: 24% off on average (our mark is 25%), and 5 are too large in size; the changes between them are 40% off (mark 50%), and 6 of 6 go the right way. This met our marks. r²SCAN+rVV10's surface energies with water, against 7 measured on powders: 62% off on average (our mark is 25%), and 0 are too large in size; the changes between them are 92% off (mark 50%), and 13 of 17 go the right way. This missed our marks. A search with twice the effort, from another seed, found a lower form, by over 0.02 J/m², in 3 of 34 films with an ending or moved ions that keep their phase. The largest gain was 0.09 J/m², or 8% of their mean surface energy. The records give the forms so found, but a film with no such start may have missed as much."], "members": [{"member": "HfO2", "r²SCAN+rVV10": -1.839, "r²SCAN": -1.684, "PBEsol": -1.675, "LDA": -2.111, "one-shot HSE06": -1.484}, {"member": "ZrO2", "r²SCAN+rVV10": -1.686, "r²SCAN": -1.537, "PBEsol": -1.543, "LDA": -1.975, "one-shot HSE06": -1.369}, {"member": "Hf0.5Zr0.5O2", "r²SCAN+rVV10": -1.758, "r²SCAN": -1.607, "PBEsol": -1.606, "LDA": -2.04, "one-shot HSE06": -1.422}], "agreement": {"margin": 0.03, "all methods": {"on_each_member's_sign": {"agree": 3, "disagree": 0}, "on_each_pair's_order": {"agree": 3, "disagree": 0}}, "r²SCAN against r²SCAN+rVV10": {"on_each_member's_sign": {"agree": 3, "disagree": 0}, "on_each_pair's_order": {"agree": 3, "disagree": 0}, "mean_difference": 0.152, "mean_absolute_difference_as_percent_of_the_mean_size": 8.6, "mean_absolute_difference_in_changes_between_members_as_percent_of_their_mean_size": 3.9}, "PBEsol against r²SCAN+rVV10": {"on_each_member's_sign": {"agree": 3, "disagree": 0}, "on_each_pair's_order": {"agree": 3, "disagree": 0}, "mean_difference": 0.153, "mean_absolute_difference_as_percent_of_the_mean_size": 8.7, "mean_absolute_difference_in_changes_between_members_as_percent_of_their_mean_size": 13.7}, "LDA against r²SCAN+rVV10": {"on_each_member's_sign": {"agree": 3, "disagree": 0}, "on_each_pair's_order": {"agree": 3, "disagree": 0}, "mean_difference": -0.281, "mean_absolute_difference_as_percent_of_the_mean_size": 16.0, "mean_absolute_difference_in_changes_between_members_as_percent_of_their_mean_size": 11.1}, "one-shot HSE06 against r²SCAN+rVV10": {"on_each_member's_sign": {"agree": 3, "disagree": 0}, "on_each_pair's_order": {"agree": 3, "disagree": 0}, "mean_difference": 0.336, "mean_absolute_difference_as_percent_of_the_mean_size": 19.1, "mean_absolute_difference_in_changes_between_members_as_percent_of_their_mean_size": 24.8}}}, {"quantity": "the mean surface stress, in N/m", "methods_and_checks": ["Single points, in VASP unless another code is named, on r²SCAN+rVV10 structures that the learned potential PET-MAD searched, at 0 K with static nuclei. One-shot HSE06 is HSE06's energy and levels on r²SCAN+rVV10's orbitals, without self-consistency. It hasn't been checked against measurements. A search with twice the effort, from another seed, found a lower form, by over 0.02 J/m², in 3 of 34 films with an ending or moved ions that keep their phase. The largest gain was 0.09 J/m², or 8% of their mean surface energy. The records give the forms so found, but a film with no such start may have missed as much."], "members": [{"member": "HfO2", "r²SCAN+rVV10": 2.48}, {"member": "ZrO2", "r²SCAN+rVV10": 2.19}, {"member": "Hf0.5Zr0.5O2", "r²SCAN+rVV10": 2.31}]}]}